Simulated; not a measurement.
{"material": "amorphous Sc₀.₆Al₀.₄O₀.₉₁N₀.₃₉ on 4H-SiC", "family": "amorphous insulators on GaN and silicon carbide", "design": {"channel": "4H-SiC", "host": "Sc", "guest": "Al", "share": 0.4, "nitrogen": 0.3}, "what": "one periodic stack of amorphous Sc₀.₆Al₀.₄O₀.₉₁N₀.₃₉ and 4H-SiC(0001), with two interfaces", "formula": "Al19Sc29C120H24N22O51Si120", "method": "Quenched from the melt with the learned potential PET-MAD, and partly relaxed in r²SCAN with the channel's inner planes held. The barriers use this stack's line-up, HSE06 edges for the channel, and dielectric-dependent PBE0 edges for the vibrating glass. The channel is two mirrored halves, whose backs are capped with hydrogen and face each other across a gap.", "check_against_measurements": {"summary": "Barriers for holes were compared with 18 photoemission values from three groups, mostly of simple oxides on GaN. A change of insulator within one group's values was 0.63 eV off, against 1.03 eV for predicting no change, but among the metal oxides alone it was hardly better than predicting no change. Barriers for electrons failed the same check (1.6 eV off, no better than no change), and oxynitrides, the interface's own dipole and the other properties are unchecked.", "properties": {"barrier for holes": {"bar": "missed, with an error in a change of 0.63 eV, where 0.5 was allowed and predicting no change gives 1.03", "least_change_taken_as_resolved": "0.65 eV"}}, "failed": {"barrier for electrons": "an error in a change of 1.63 eV, against a bar of 0.50 and 1.60 for predicting no change"}}, "known_limit": "Against 12 measured cases on GaN and SiC, ten of this method's conduction edges were within about 0.8 eV, as often high as low. MgO's was about 3 eV too low, and that of an oxide of Al and Ti 1.5 eV too high. So a change in the barrier for electrons between insulators was no better than predicting none.", "caveats": ["By our own rule, a cell is partly crystallised if its cations' strongest Bragg peak is over half a perfect crystal's. Glassy ones have 0.15 to 0.4 of it, and some lie between.", "The hybrid's gaps of these glasses can miss those of real films by about 2 eV either way. Silica's is 9.9 eV against a measured 8.9 (Afanas'ev and Stesmans, 2000), and MgO's barriers on GaN are 2.3 eV for holes and 0.1 for electrons, against a measured 1.2 and 2.8 (Supardan and colleagues, 2019)."], "quench_ps": 13.8, "partly_crystallised": false, "strongest_bragg_peak_of_the_cations": 0.192, "barriers_ev": {"electrons": 0.048, "holes": 1.514}, "r2scan_gap_at_one_k_point_ev": 2.032, "largest_force_left_ev_angstrom": 0.026, "structure_from_learned_potential": {"lattice_angstrom": [[9.228, 5.328, 0.0], [-9.228, 5.328, 0.0], [0.0, 0.0, 46.054]], "sites_fractional": [["Si", 0.9981, 0.4952, 0.5937], ["Si", 0.1638, 0.8282, 0.5947], ["Si", 0.0051, 0.9995, 0.5963], ["Si", 0.1672, 0.3301, 0.5959], ["Si", 0.333, 0.6736, 0.595], ["Si", 0.333, 0.165, 0.594], ["Si", 0.5023, 0.5023, 0.5948], ["Si", 0.6638, 0.8328, 0.5991], ["Si", 0.4994, 0.9958, 0.5939], ["Si", 0.664, 0.3287, 0.5938], ["Si", 0.83, 0.6637, 0.5959], ["Si", 0.8327, 0.1646, 0.5956], ["C", 0.1632, 0.664, 0.5805], ["C", 0.3313, 0.9969, 0.5814], ["C", 0.1677, 0.1655, 0.5813], ["C", 0.3328, 0.5012, 0.5824], ["C", 0.5017, 0.8333, 0.5811], ["C", 0.4991, 0.3325, 0.5812], ["C", 0.6671, 0.6684, 0.5818], ["C", 0.8349, 0.9977, 0.5836], ["C", 0.666, 0.164, 0.5809], ["C", 0.8309, 0.4966, 0.5816], ["C", 0.9986, 0.8311, 0.5819], ["C", 0.0006, 0.3303, 0.5814], ["Si", 0.1662, 0.6663, 0.54], ["Si", 0.3326, 0.9991, 0.5402], ["Si", 0.1665, 0.1664, 0.5403], ["Si", 0.3332, 0.5005, 0.541], ["Si", 0.5009, 0.8332, 0.5405], ["Si", 0.4998, 0.3334, 0.5401], ["Si", 0.6667, 0.6678, 0.5409], ["Si", 0.8333, 0.9989, 0.5415], ["Si", 0.6668, 0.1661, 0.5402], ["Si", 0.8327, 0.4995, 0.5404], ["Si", 0.9994, 0.8331, 0.5407], ["Si", 0.0004, 0.3327, 0.5404], ["C", 0.1667, 0.5, 0.5268], ["C", 0.3333, 0.8333, 0.5268], ["C", 0.1667, 1.0, 0.5268], ["C", 0.3333, 0.3333, 0.5268], ["C", 0.5, 0.6667, 0.5268], ["C", 0.5, 0.1667, 0.5268], ["C", 0.6667, 0.5, 0.5268], ["C", 0.8333, 0.8333, 0.5268], ["C", 0.6667, 1.0, 0.5268], ["C", 0.8333, 0.3333, 0.5268], ["C", 0.0, 0.6667, 0.5268], ["C", 0.0, 0.1667, 0.5268], ["Si", 0.1667, 0.5, 0.4857], ["Si", 0.3333, 0.8333, 0.4857], ["Si", 0.1667, 1.0, 0.4857], ["Si", 0.3333, 0.3333, 0.4857], ["Si", 0.5, 0.6667, 0.4857], ["Si", 0.5, 0.1667, 0.4857], ["Si", 0.6667, 0.5, 0.4857], ["Si", 0.8333, 0.8333, 0.4857], ["Si", 0.6667, 1.0, 0.4857], ["Si", 0.8333, 0.3333, 0.4857], ["Si", 0.0, 0.6667, 0.4857], ["Si", 0.0, 0.1667, 0.4857], ["C", 0.1667, 0.6667, 0.472], ["C", 0.3333, 0.0, 0.472], ["C", 0.1667, 0.1667, 0.472], ["C", 0.3333, 0.5, 0.472], ["C", 0.5, 0.8333, 0.472], ["C", 0.5, 0.3333, 0.472], ["C", 0.6667, 0.6667, 0.472], ["C", 0.8333, 0.0, 0.472], ["C", 0.6667, 0.1667, 0.472], ["C", 0.8333, 0.5, 0.472], ["C", 0.0, 0.8333, 0.472], ["C", 0.0, 0.3333, 0.472], ["Si", 0.1667, 0.6667, 0.431], ["Si", 0.3333, 0.0, 0.431], ["Si", 0.1667, 0.1667, 0.431], ["Si", 0.3333, 0.5, 0.431], ["Si", 0.5, 0.8333, 0.431], ["Si", 0.5, 0.3333, 0.431], ["Si", 0.6667, 0.6667, 0.431], ["Si", 0.8333, 0.0, 0.431], ["Si", 0.6667, 0.1667, 0.431], ["Si", 0.8333, 0.5, 0.431], ["Si", 0.0, 0.8333, 0.431], ["Si", 0.0, 0.3333, 0.431], ["C", 1.0, 0.5, 0.4175], ["C", 0.1667, 0.8333, 0.4175], ["C", 0.0, 0.0, 0.4175], ["C", 0.1667, 0.3333, 0.4175], ["C", 0.3333, 0.6667, 0.4175], ["C", 0.3333, 0.1667, 0.4175], ["C", 0.5, 0.5, 0.4175], ["C", 0.6667, 0.8333, 0.4175], ["C", 0.5, 1.0, 0.4175], ["C", 0.6667, 0.3333, 0.4175], ["C", 0.8333, 0.6667, 0.4175], ["C", 0.8333, 0.1667, 0.4175], ["Si", 1.0, 0.5, 0.3764], ["Si", 0.1667, 0.8333, 0.3764], ["Si", 0.0, 0.0, 0.3764], ["Si", 0.1667, 0.3333, 0.3764], ["Si", 0.3333, 0.6667, 0.3764], ["Si", 0.3333, 0.1667, 0.3764], ["Si", 0.5, 0.5, 0.3764], ["Si", 0.6667, 0.8333, 0.3764], ["Si", 0.5, 1.0, 0.3764], ["Si", 0.6667, 0.3333, 0.3764], ["Si", 0.8333, 0.6667, 0.3764], ["Si", 0.8333, 0.1667, 0.3764], ["C", 0.1667, 0.6667, 0.3627], ["C", 0.3333, 0.0, 0.3627], ["C", 0.1667, 0.1667, 0.3627], ["C", 0.3333, 0.5, 0.3627], ["C", 0.5, 0.8333, 0.3627], ["C", 0.5, 0.3333, 0.3627], ["C", 0.6667, 0.6667, 0.3627], ["C", 0.8333, 0.0, 0.3627], ["C", 0.6667, 0.1667, 0.3627], ["C", 0.8333, 0.5, 0.3627], ["C", 0.0, 0.8333, 0.3627], ["C", 0.0, 0.3333, 0.3627], ["H", 0.1667, 0.6667, 0.3394], ["H", 0.3333, 0.0, 0.3394], ["H", 0.1667, 0.1667, 0.3394], ["H", 0.3333, 0.5, 0.3394], ["H", 0.5, 0.8333, 0.3394], ["H", 0.5, 0.3333, 0.3394], ["H", 0.6667, 0.6667, 0.3394], ["H", 0.8333, 0.0, 0.3394], ["H", 0.6667, 0.1667, 0.3394], ["H", 0.8333, 0.5, 0.3394], ["H", 0.0, 0.8333, 0.3394], ["H", 0.0, 0.3333, 0.3394], ["Si", 0.0014, 0.5074, 0.0004], ["Si", 0.172, 0.8403, 0.0006], ["Si", 0.0051, 0.0012, 0.9983], ["Si", 0.1693, 0.3398, 0.0018], ["Si", 0.3321, 0.6739, 0.0001], ["Si", 0.3399, 0.1753, 0.9981], ["Si", 0.4983, 0.5081, 0.999], ["Si", 0.6705, 0.8363, 0.997], ["Si", 0.5031, 0.0039, 0.9976], ["Si", 0.6684, 0.3435, 0.9988], ["Si", 0.8345, 0.6697, 0.0015], ["Si", 0.8306, 0.1685, 0.9995], ["C", 0.1668, 0.672, 0.0143], ["C", 0.3377, 0.0059, 0.0131], ["C", 0.1691, 0.1703, 0.0127], ["C", 0.3323, 0.5069, 0.0143], ["C", 0.5033, 0.8373, 0.012], ["C", 0.5015, 0.3409, 0.0133], ["C", 0.6683, 0.6718, 0.0133], ["C", 0.8372, 0.0036, 0.0124], ["C", 0.6674, 0.1724, 0.0127], ["C", 0.8352, 0.5038, 0.0142], ["C", 0.0033, 0.8373, 0.0137], ["C", 0.9985, 0.3368, 0.0128], ["Si", 0.1668, 0.6677, 0.055], ["Si", 0.3348, 0.0014, 0.0541], ["Si", 0.1673, 0.1669, 0.0542], ["Si", 0.3335, 0.5013, 0.0549], ["Si", 0.5011, 0.8343, 0.0537], ["Si", 0.5001, 0.3344, 0.0541], ["Si", 0.6666, 0.6677, 0.0543], ["Si", 0.8339, 0.0002, 0.0539], ["Si", 0.6664, 0.1674, 0.054], ["Si", 0.8331, 0.5001, 0.0549], ["Si", 0.0007, 0.8345, 0.0547], ["Si", 0.9991, 0.3335, 0.0545], ["C", 0.1667, 0.5, 0.0682], ["C", 0.3333, 0.8333, 0.0682], ["C", 0.1667, 1.0, 0.0682], ["C", 0.3333, 0.3333, 0.0682], ["C", 0.5, 0.6667, 0.0682], ["C", 0.5, 0.1667, 0.0682], ["C", 0.6667, 0.5, 0.0682], ["C", 0.8333, 0.8333, 0.0682], ["C", 0.6667, 1.0, 0.0682], ["C", 0.8333, 0.3333, 0.0682], ["C", 0.0, 0.6667, 0.0682], ["C", 0.0, 0.1667, 0.0682], ["Si", 0.1667, 0.5, 0.1093], ["Si", 0.3333, 0.8333, 0.1093], ["Si", 0.1667, 1.0, 0.1093], ["Si", 0.3333, 0.3333, 0.1093], ["Si", 0.5, 0.6667, 0.1093], ["Si", 0.5, 0.1667, 0.1093], ["Si", 0.6667, 0.5, 0.1093], ["Si", 0.8333, 0.8333, 0.1093], ["Si", 0.6667, 1.0, 0.1093], ["Si", 0.8333, 0.3333, 0.1093], ["Si", 0.0, 0.6667, 0.1093], ["Si", 0.0, 0.1667, 0.1093], ["C", 0.1667, 0.6667, 0.123], ["C", 0.3333, 0.0, 0.123], ["C", 0.1667, 0.1667, 0.123], ["C", 0.3333, 0.5, 0.123], ["C", 0.5, 0.8333, 0.123], ["C", 0.5, 0.3333, 0.123], ["C", 0.6667, 0.6667, 0.123], ["C", 0.8333, 0.0, 0.123], ["C", 0.6667, 0.1667, 0.123], ["C", 0.8333, 0.5, 0.123], ["C", 0.0, 0.8333, 0.123], ["C", 0.0, 0.3333, 0.123], ["Si", 0.1667, 0.6667, 0.164], ["Si", 0.3333, 0.0, 0.164], ["Si", 0.1667, 0.1667, 0.164], ["Si", 0.3333, 0.5, 0.164], ["Si", 0.5, 0.8333, 0.164], ["Si", 0.5, 0.3333, 0.164], ["Si", 0.6667, 0.6667, 0.164], ["Si", 0.8333, 0.0, 0.164], ["Si", 0.6667, 0.1667, 0.164], ["Si", 0.8333, 0.5, 0.164], ["Si", 0.0, 0.8333, 0.164], ["Si", 0.0, 0.3333, 0.164], ["C", 1.0, 0.5, 0.1776], ["C", 0.1667, 0.8333, 0.1776], ["C", 0.0, 0.0, 0.1776], ["C", 0.1667, 0.3333, 0.1776], ["C", 0.3333, 0.6667, 0.1776], ["C", 0.3333, 0.1667, 0.1776], ["C", 0.5, 0.5, 0.1776], ["C", 0.6667, 0.8333, 0.1776], ["C", 0.5, 1.0, 0.1776], ["C", 0.6667, 0.3333, 0.1776], ["C", 0.8333, 0.6667, 0.1776], ["C", 0.8333, 0.1667, 0.1776], ["Si", 1.0, 0.5, 0.2187], ["Si", 0.1667, 0.8333, 0.2187], ["Si", 0.0, 0.0, 0.2187], ["Si", 0.1667, 0.3333, 0.2187], ["Si", 0.3333, 0.6667, 0.2187], ["Si", 0.3333, 0.1667, 0.2187], ["Si", 0.5, 0.5, 0.2187], ["Si", 0.6667, 0.8333, 0.2187], ["Si", 0.5, 1.0, 0.2187], ["Si", 0.6667, 0.3333, 0.2187], ["Si", 0.8333, 0.6667, 0.2187], ["Si", 0.8333, 0.1667, 0.2187], ["C", 0.1667, 0.6667, 0.2324], ["C", 0.3333, 0.0, 0.2324], ["C", 0.1667, 0.1667, 0.2324], ["C", 0.3333, 0.5, 0.2324], ["C", 0.5, 0.8333, 0.2324], ["C", 0.5, 0.3333, 0.2324], ["C", 0.6667, 0.6667, 0.2324], ["C", 0.8333, 0.0, 0.2324], ["C", 0.6667, 0.1667, 0.2324], ["C", 0.8333, 0.5, 0.2324], ["C", 0.0, 0.8333, 0.2324], ["C", 0.0, 0.3333, 0.2324], ["H", 0.1667, 0.6667, 0.2556], ["H", 0.3333, 0.0, 0.2556], ["H", 0.1667, 0.1667, 0.2556], ["H", 0.3333, 0.5, 0.2556], ["H", 0.5, 0.8333, 0.2556], ["H", 0.5, 0.3333, 0.2556], ["H", 0.6667, 0.6667, 0.2556], ["H", 0.8333, 0.0, 0.2556], ["H", 0.6667, 0.1667, 0.2556], ["H", 0.8333, 0.5, 0.2556], ["H", 0.0, 0.8333, 0.2556], ["H", 0.0, 0.3333, 0.2556], ["Al", 0.7147, 0.1821, 0.7787], ["Sc", 0.8794, 0.9815, 0.7068], ["O", 0.8632, 0.4336, 0.8963], ["N", 0.3487, 0.4125, 0.73], ["O", 0.4746, 0.6458, 0.6815], ["N", 0.0195, 0.9956, 0.9596], ["O", 0.3684, 0.4239, 0.9074], ["N", 0.8255, 0.6559, 0.633], ["O", 0.1638, 0.3461, 0.9656], ["O", 0.8616, 0.19, 0.7997], ["N", 0.3495, 0.1707, 0.9607], ["Sc", 0.3129, 0.5155, 0.9409], ["O", 0.023, 0.7058, 0.9192], ["Sc", 0.6633, 0.6717, 0.6598], ["N", 0.934, 0.9204, 0.7988], ["N", 0.6888, 0.8512, 0.9595], ["Sc", 0.042, 0.4213, 0.8902], ["O", 0.8343, 0.1749, 0.6307], ["O", 0.6468, 0.477, 0.6817], ["O", 0.5776, 0.1043, 0.8562], ["O", 0.5282, 0.4362, 0.782], ["O", 0.6748, 0.005, 0.9057], ["Al", 0.1681, 0.2487, 0.7122], ["O", 0.1678, 0.5291, 0.6757], ["O", 0.0078, 0.5283, 0.9642], ["Sc", 0.3418, 0.4156, 0.8663], ["O", 0.9063, 0.9312, 0.8943], ["Al", 0.702, 0.0562, 0.8693], ["Sc", 0.3181, 0.5784, 0.7116], ["N", 0.2176, 0.9993, 0.9047], ["Sc", 0.5561, 0.862, 0.7417], ["Sc", 0.3387, 0.5236, 0.6476], ["Sc", 0.7485, 0.5074, 0.8755], ["O", 0.9973, 0.4924, 0.63], ["O", 0.5184, 0.1078, 0.6803], ["Sc", 0.3735, 0.4909, 0.7714], ["O", 0.6452, 0.7697, 0.7735], ["O", 0.6914, 0.9128, 0.846], ["Al", 0.2414, 0.7464, 0.7426], ["Sc", 0.0437, 0.8322, 0.8855], ["N", 0.497, 0.1992, 0.7338], ["N", 0.518, 0.0143, 0.9602], ["O", 0.0432, 0.1147, 0.7368], ["O", 0.8397, 0.6688, 0.9659], ["O", 0.6152, 0.9943, 0.7755], ["O", 0.5298, 0.5733, 0.858], ["Al", 0.9909, 0.111, 0.8796], ["O", 0.1833, 0.5755, 0.9157], ["O", 0.0427, 0.0061, 0.6321], ["N", 0.3221, 0.6877, 0.6317], ["O", 0.7098, 0.5926, 0.9126], ["Sc", 0.0433, 0.2872, 0.8257], ["N", 0.1712, 0.3178, 0.6335], ["Al", 0.6912, 0.459, 0.7996], ["Sc", 0.5216, 0.4177, 0.9336], ["Sc", 0.3428, 0.0181, 0.7122], ["Sc", 0.701, 0.7565, 0.8702], ["O", 0.4964, 0.0039, 0.6296], ["N", 0.6917, 0.989, 0.7076], ["Sc", 0.987, 0.2947, 0.657], ["Sc", 0.0947, 0.0037, 0.7635], ["O", 0.0956, 0.3787, 0.7178], ["O", 0.1648, 0.4433, 0.8546], ["O", 0.861, 0.3556, 0.6858], ["Sc", 0.4727, 0.3444, 0.7068], ["O", 0.1801, 0.8439, 0.9639], ["Sc", 0.8432, 0.5148, 0.9378], ["N", 0.8585, 0.6325, 0.7889], ["O", 0.0143, 0.646, 0.6765], ["N", 0.8492, 0.7052, 0.8564], ["N", 0.3716, 0.8249, 0.7118], ["N", 0.1772, 0.8733, 0.7506], ["O", 0.1527, 0.8091, 0.6307], ["O", 0.5342, 0.2422, 0.9114], ["O", 0.684, 0.4153, 0.8374], ["O", 0.5038, 0.5072, 0.6304], ["Al", 0.9874, 0.7023, 0.7527], ["O", 0.2817, 0.147, 0.7859], ["Al", 0.5666, 0.228, 0.8332], ["Sc", 0.7983, 0.4768, 0.6578], ["O", 0.8282, 0.1582, 0.9624], ["Al", 0.8031, 0.7626, 0.7738], ["Al", 0.1794, 0.1647, 0.6537], ["O", 0.3037, 0.6751, 0.9645], ["Sc", 0.747, 0.9544, 0.8035], ["N", 0.6464, 0.8299, 0.6358], ["Al", 0.4628, 0.2425, 0.7708], ["Al", 0.1478, 0.6506, 0.6487], ["Sc", 0.9887, 0.8132, 0.6557], ["Al", 0.6603, 0.9927, 0.9439], ["O", 0.8983, 0.8031, 0.741], ["N", 0.4796, 0.5219, 0.9631], ["N", 0.6082, 0.251, 0.7945], ["Sc", 0.2076, 0.0763, 0.8266], ["O", 0.3399, 0.1626, 0.6307], ["O", 0.6479, 0.3121, 0.6302], ["Sc", 0.5293, 0.8759, 0.665], ["N", 0.2769, 0.1751, 0.6891], ["Sc", 0.6883, 0.1847, 0.7102], ["Sc", 0.4071, 0.0925, 0.8854], ["Sc", 0.0211, 0.374, 0.757], ["Al", 0.4934, 0.1537, 0.6456], ["Al", 0.5208, 0.1771, 0.9485], ["O", 0.1179, 0.17, 0.8494], ["O", 0.8471, 0.8204, 0.6818], ["Al", 0.9435, 0.7733, 0.822], ["O", 0.1224, 0.8739, 0.8387], ["N", 0.668, 0.3552, 0.9614], ["Sc", 0.8276, 0.8081, 0.9393], ["N", 0.0494, 0.5787, 0.7392], ["O", 0.0288, 0.1581, 0.6806], ["O", 0.8879, 0.1851, 0.8624], ["O", 0.8096, 0.2707, 0.7473], ["O", 0.1651, 0.3845, 0.7891], ["Al", 0.1526, 0.6816, 0.9432], ["Sc", 0.0101, 0.1744, 0.946], ["Al", 0.0224, 0.5082, 0.7014], ["O", 0.3963, 0.1996, 0.8477], ["O", 0.058, 0.2466, 0.9063], ["O", 0.3494, 0.6604, 0.7551], ["Al", 0.1947, 0.0069, 0.9445]]}, "structure_after_r2scan": {"lattice_angstrom": [[9.228, 5.328, 0.0], [-9.228, 5.328, 0.0], [0.0, 0.0, 46.054]], "sites_fractional": [["Si", 0.9972, 0.4927, 0.5938], ["Si", 0.1631, 0.8263, 0.5951], ["Si", 0.0038, 0.9967, 0.5963], ["Si", 0.1651, 0.3257, 0.596], ["Si", 0.3324, 0.6722, 0.5953], ["Si", 0.3322, 0.1628, 0.5942], ["Si", 0.5021, 0.499, 0.5949], ["Si", 0.6632, 0.8298, 0.5985], ["Si", 0.4987, 0.9946, 0.5939], ["Si", 0.6631, 0.3264, 0.5938], ["Si", 0.8292, 0.6609, 0.5962], ["Si", 0.8311, 0.1622, 0.5955], ["C", 0.1628, 0.6622, 0.5808], ["C", 0.3305, 0.995, 0.5817], ["C", 0.1667, 0.1626, 0.5814], ["C", 0.3321, 0.4991, 0.583], ["C", 0.5007, 0.8318, 0.5812], ["C", 0.4983, 0.3302, 0.5812], ["C", 0.6664, 0.6655, 0.5819], ["C", 0.8342, 0.9958, 0.5836], ["C", 0.6651, 0.1621, 0.5809], ["C", 0.8305, 0.4945, 0.5818], ["C", 0.9978, 0.8288, 0.5822], ["C", 0.9995, 0.3281, 0.5815], ["Si", 0.166, 0.666, 0.5401], ["Si", 0.3323, 0.9987, 0.5403], ["Si", 0.1664, 0.1659, 0.5404], ["Si", 0.3329, 0.5002, 0.5411], ["Si", 0.5006, 0.8329, 0.5405], ["Si", 0.4996, 0.333, 0.5402], ["Si", 0.6668, 0.6672, 0.5409], ["Si", 0.8333, 0.9986, 0.5414], ["Si", 0.6666, 0.1657, 0.5401], ["Si", 0.8326, 0.4991, 0.5404], ["Si", 0.9992, 0.8325, 0.5408], ["Si", 0.0002, 0.3323, 0.5405], ["C", 0.1667, 0.5, 0.5268], ["C", 0.3333, 0.8333, 0.5268], ["C", 0.1667, 1.0, 0.5268], ["C", 0.3333, 0.3333, 0.5268], ["C", 0.5, 0.6667, 0.5268], ["C", 0.5, 0.1667, 0.5268], ["C", 0.6667, 0.5, 0.5268], ["C", 0.8333, 0.8333, 0.5268], ["C", 0.6667, 1.0, 0.5268], ["C", 0.8333, 0.3333, 0.5268], ["C", 0.0, 0.6667, 0.5268], ["C", 0.0, 0.1667, 0.5268], ["Si", 0.1667, 0.5, 0.4857], ["Si", 0.3333, 0.8333, 0.4857], ["Si", 0.1667, 1.0, 0.4857], ["Si", 0.3333, 0.3333, 0.4857], ["Si", 0.5, 0.6667, 0.4857], ["Si", 0.5, 0.1667, 0.4857], ["Si", 0.6667, 0.5, 0.4857], ["Si", 0.8333, 0.8333, 0.4857], ["Si", 0.6667, 1.0, 0.4857], ["Si", 0.8333, 0.3333, 0.4857], ["Si", 0.0, 0.6667, 0.4857], ["Si", 0.0, 0.1667, 0.4857], ["C", 0.1667, 0.6667, 0.472], ["C", 0.3333, 0.0, 0.472], ["C", 0.1667, 0.1667, 0.472], ["C", 0.3333, 0.5, 0.472], ["C", 0.5, 0.8333, 0.472], ["C", 0.5, 0.3333, 0.472], ["C", 0.6667, 0.6667, 0.472], ["C", 0.8333, 0.0, 0.472], ["C", 0.6667, 0.1667, 0.472], ["C", 0.8333, 0.5, 0.472], ["C", 0.0, 0.8333, 0.472], ["C", 0.0, 0.3333, 0.472], ["Si", 0.1667, 0.6667, 0.431], ["Si", 0.3333, 0.0, 0.431], ["Si", 0.1667, 0.1667, 0.431], ["Si", 0.3333, 0.5, 0.431], ["Si", 0.5, 0.8333, 0.431], ["Si", 0.5, 0.3333, 0.431], ["Si", 0.6667, 0.6667, 0.431], ["Si", 0.8333, 0.0, 0.431], ["Si", 0.6667, 0.1667, 0.431], ["Si", 0.8333, 0.5, 0.431], ["Si", 0.0, 0.8333, 0.431], ["Si", 0.0, 0.3333, 0.431], ["C", 1.0, 0.5, 0.4175], ["C", 0.1667, 0.8333, 0.4175], ["C", 0.0, 0.0, 0.4175], ["C", 0.1667, 0.3333, 0.4175], ["C", 0.3333, 0.6667, 0.4175], ["C", 0.3333, 0.1667, 0.4175], ["C", 0.5, 0.5, 0.4175], ["C", 0.6667, 0.8333, 0.4175], ["C", 0.5, 1.0, 0.4175], ["C", 0.6667, 0.3333, 0.4175], ["C", 0.8333, 0.6667, 0.4175], ["C", 0.8333, 0.1667, 0.4175], ["Si", 1.0, 0.5, 0.3764], ["Si", 0.1667, 0.8333, 0.3764], ["Si", 0.0, 0.0, 0.3764], ["Si", 0.1667, 0.3333, 0.3764], ["Si", 0.3333, 0.6667, 0.3764], ["Si", 0.3333, 0.1667, 0.3764], ["Si", 0.5, 0.5, 0.3764], ["Si", 0.6667, 0.8333, 0.3764], ["Si", 0.5, 1.0, 0.3764], ["Si", 0.6667, 0.3333, 0.3764], ["Si", 0.8333, 0.6667, 0.3764], ["Si", 0.8333, 0.1667, 0.3764], ["C", 0.1667, 0.6667, 0.3627], ["C", 0.3333, 0.0, 0.3627], ["C", 0.1667, 0.1667, 0.3627], ["C", 0.3333, 0.5, 0.3627], ["C", 0.5, 0.8333, 0.3627], ["C", 0.5, 0.3333, 0.3627], ["C", 0.6667, 0.6667, 0.3627], ["C", 0.8333, 0.0, 0.3627], ["C", 0.6667, 0.1667, 0.3627], ["C", 0.8333, 0.5, 0.3627], ["C", 0.0, 0.8333, 0.3627], ["C", 0.0, 0.3333, 0.3627], ["H", 0.1667, 0.6667, 0.3394], ["H", 0.3333, 0.0, 0.3394], ["H", 0.1667, 0.1667, 0.3394], ["H", 0.3333, 0.5, 0.3394], ["H", 0.5, 0.8333, 0.3394], ["H", 0.5, 0.3333, 0.3394], ["H", 0.6667, 0.6667, 0.3394], ["H", 0.8333, 0.0, 0.3394], ["H", 0.6667, 0.1667, 0.3394], ["H", 0.8333, 0.5, 0.3394], ["H", 0.0, 0.8333, 0.3394], ["H", 0.0, 0.3333, 0.3394], ["Si", 0.0005, 0.5056, 0.0007], ["Si", 0.1708, 0.8379, 0.0009], ["Si", 0.0045, 0.9993, 0.9985], ["Si", 0.1681, 0.338, 0.0018], ["Si", 0.331, 0.6721, 0.0005], ["Si", 0.3391, 0.1731, 0.9982], ["Si", 0.4978, 0.5063, 0.9993], ["Si", 0.6701, 0.8347, 0.9975], ["Si", 0.5021, 0.0017, 0.9978], ["Si", 0.6678, 0.3417, 0.999], ["Si", 0.8338, 0.6678, 0.0016], ["Si", 0.83, 0.1668, 0.9999], ["C", 0.1661, 0.6704, 0.0144], ["C", 0.3367, 0.0041, 0.0131], ["C", 0.169, 0.1693, 0.0127], ["C", 0.3314, 0.5051, 0.0143], ["C", 0.5024, 0.8355, 0.0122], ["C", 0.5008, 0.3391, 0.0133], ["C", 0.6678, 0.67, 0.0134], ["C", 0.8367, 0.0024, 0.0125], ["C", 0.6666, 0.1706, 0.0128], ["C", 0.8346, 0.5024, 0.0142], ["C", 0.0025, 0.8353, 0.0137], ["C", 0.998, 0.3354, 0.0129], ["Si", 0.1665, 0.6674, 0.0551], ["Si", 0.3345, 0.001, 0.0542], ["Si", 0.1672, 0.1667, 0.0542], ["Si", 0.3332, 0.501, 0.0549], ["Si", 0.5007, 0.8338, 0.0539], ["Si", 0.4999, 0.3341, 0.0541], ["Si", 0.6664, 0.6673, 0.0544], ["Si", 0.834, 0.0, 0.054], ["Si", 0.6663, 0.1672, 0.0541], ["Si", 0.833, 0.4998, 0.0549], ["Si", 0.0005, 0.834, 0.0547], ["Si", 0.9989, 0.3333, 0.0546], ["C", 0.1667, 0.5, 0.0682], ["C", 0.3333, 0.8333, 0.0682], ["C", 0.1667, 1.0, 0.0682], ["C", 0.3333, 0.3333, 0.0682], ["C", 0.5, 0.6667, 0.0682], ["C", 0.5, 0.1667, 0.0682], ["C", 0.6667, 0.5, 0.0682], ["C", 0.8333, 0.8333, 0.0682], ["C", 0.6667, 1.0, 0.0682], ["C", 0.8333, 0.3333, 0.0682], ["C", 0.0, 0.6667, 0.0682], ["C", 0.0, 0.1667, 0.0682], ["Si", 0.1667, 0.5, 0.1093], ["Si", 0.3333, 0.8333, 0.1093], ["Si", 0.1667, 1.0, 0.1093], ["Si", 0.3333, 0.3333, 0.1093], ["Si", 0.5, 0.6667, 0.1093], ["Si", 0.5, 0.1667, 0.1093], ["Si", 0.6667, 0.5, 0.1093], ["Si", 0.8333, 0.8333, 0.1093], ["Si", 0.6667, 1.0, 0.1093], ["Si", 0.8333, 0.3333, 0.1093], ["Si", 0.0, 0.6667, 0.1093], ["Si", 0.0, 0.1667, 0.1093], ["C", 0.1667, 0.6667, 0.123], ["C", 0.3333, 0.0, 0.123], ["C", 0.1667, 0.1667, 0.123], ["C", 0.3333, 0.5, 0.123], ["C", 0.5, 0.8333, 0.123], ["C", 0.5, 0.3333, 0.123], ["C", 0.6667, 0.6667, 0.123], ["C", 0.8333, 0.0, 0.123], ["C", 0.6667, 0.1667, 0.123], ["C", 0.8333, 0.5, 0.123], ["C", 0.0, 0.8333, 0.123], ["C", 0.0, 0.3333, 0.123], ["Si", 0.1667, 0.6667, 0.164], ["Si", 0.3333, 0.0, 0.164], ["Si", 0.1667, 0.1667, 0.164], ["Si", 0.3333, 0.5, 0.164], ["Si", 0.5, 0.8333, 0.164], ["Si", 0.5, 0.3333, 0.164], ["Si", 0.6667, 0.6667, 0.164], ["Si", 0.8333, 0.0, 0.164], ["Si", 0.6667, 0.1667, 0.164], ["Si", 0.8333, 0.5, 0.164], ["Si", 0.0, 0.8333, 0.164], ["Si", 0.0, 0.3333, 0.164], ["C", 1.0, 0.5, 0.1776], ["C", 0.1667, 0.8333, 0.1776], ["C", 0.0, 0.0, 0.1776], ["C", 0.1667, 0.3333, 0.1776], ["C", 0.3333, 0.6667, 0.1776], ["C", 0.3333, 0.1667, 0.1776], ["C", 0.5, 0.5, 0.1776], ["C", 0.6667, 0.8333, 0.1776], ["C", 0.5, 1.0, 0.1776], ["C", 0.6667, 0.3333, 0.1776], ["C", 0.8333, 0.6667, 0.1776], ["C", 0.8333, 0.1667, 0.1776], ["Si", 1.0, 0.5, 0.2187], ["Si", 0.1667, 0.8333, 0.2187], ["Si", 0.0, 0.0, 0.2187], ["Si", 0.1667, 0.3333, 0.2187], ["Si", 0.3333, 0.6667, 0.2187], ["Si", 0.3333, 0.1667, 0.2187], ["Si", 0.5, 0.5, 0.2187], ["Si", 0.6667, 0.8333, 0.2187], ["Si", 0.5, 1.0, 0.2187], ["Si", 0.6667, 0.3333, 0.2187], ["Si", 0.8333, 0.6667, 0.2187], ["Si", 0.8333, 0.1667, 0.2187], ["C", 0.1667, 0.6667, 0.2324], ["C", 0.3333, 0.0, 0.2324], ["C", 0.1667, 0.1667, 0.2324], ["C", 0.3333, 0.5, 0.2324], ["C", 0.5, 0.8333, 0.2324], ["C", 0.5, 0.3333, 0.2324], ["C", 0.6667, 0.6667, 0.2324], ["C", 0.8333, 0.0, 0.2324], ["C", 0.6667, 0.1667, 0.2324], ["C", 0.8333, 0.5, 0.2324], ["C", 0.0, 0.8333, 0.2324], ["C", 0.0, 0.3333, 0.2324], ["H", 0.1667, 0.6667, 0.2556], ["H", 0.3333, 0.0, 0.2556], ["H", 0.1667, 0.1667, 0.2556], ["H", 0.3333, 0.5, 0.2556], ["H", 0.5, 0.8333, 0.2556], ["H", 0.5, 0.3333, 0.2556], ["H", 0.6667, 0.6667, 0.2556], ["H", 0.8333, 0.0, 0.2556], ["H", 0.6667, 0.1667, 0.2556], ["H", 0.8333, 0.5, 0.2556], ["H", 0.0, 0.8333, 0.2556], ["H", 0.0, 0.3333, 0.2556], ["Al", 0.7094, 0.1685, 0.7792], ["Sc", 0.8756, 0.9768, 0.7067], ["O", 0.8617, 0.429, 0.8965], ["N", 0.3463, 0.403, 0.729], ["O", 0.471, 0.6377, 0.6806], ["N", 0.0192, 0.9924, 0.9599], ["O", 0.3585, 0.4126, 0.9085], ["N", 0.8243, 0.6515, 0.6335], ["O", 0.1606, 0.3421, 0.9655], ["O", 0.8578, 0.1779, 0.7998], ["N", 0.3496, 0.168, 0.9606], ["Sc", 0.3106, 0.5122, 0.9415], ["O", 0.0222, 0.7015, 0.9198], ["Sc", 0.6621, 0.6651, 0.6601], ["N", 0.9236, 0.9051, 0.7997], ["N", 0.6884, 0.8477, 0.9601], ["Sc", 0.0411, 0.4163, 0.8904], ["O", 0.8304, 0.1709, 0.6306], ["O", 0.6457, 0.4711, 0.6823], ["O", 0.5736, 0.0868, 0.8563], ["O", 0.5199, 0.421, 0.7828], ["O", 0.6721, 0.9952, 0.9061], ["Al", 0.1626, 0.2398, 0.7125], ["O", 0.1643, 0.5209, 0.6757], ["O", 0.0056, 0.5252, 0.9645], ["Sc", 0.335, 0.3912, 0.8675], ["O", 0.9049, 0.9211, 0.8945], ["Al", 0.6966, 0.037, 0.8693], ["Sc", 0.3157, 0.5707, 0.7108], ["N", 0.2168, 0.9924, 0.9046], ["Sc", 0.5509, 0.8512, 0.7426], ["Sc", 0.3357, 0.5145, 0.647], ["Sc", 0.7343, 0.4905, 0.8757], ["O", 0.997, 0.4884, 0.6302], ["O", 0.5153, 0.1204, 0.6811], ["Sc", 0.3695, 0.48, 0.7705], ["O", 0.636, 0.7544, 0.7739], ["O", 0.679, 0.889, 0.8467], ["Al", 0.2348, 0.7352, 0.7423], ["Sc", 0.0397, 0.822, 0.8857], ["N", 0.4865, 0.1859, 0.7347], ["N", 0.5174, 0.0111, 0.9603], ["O", 0.0389, 0.1062, 0.7373], ["O", 0.8379, 0.6658, 0.966], ["O", 0.6087, 0.9807, 0.7767], ["O", 0.5331, 0.5406, 0.8608], ["Al", 0.9883, 0.1003, 0.8796], ["O", 0.1807, 0.5704, 0.9159], ["O", 0.0389, 1.0, 0.6322], ["N", 0.3228, 0.6855, 0.6325], ["O", 0.7074, 0.5893, 0.9127], ["Sc", 0.0415, 0.2741, 0.8258], ["N", 0.1673, 0.3112, 0.6337], ["Al", 0.6853, 0.4433, 0.7997], ["Sc", 0.5162, 0.4106, 0.9341], ["Sc", 0.3355, 0.0068, 0.7126], ["Sc", 0.6958, 0.7369, 0.8715], ["O", 0.4949, 0.0009, 0.6299], ["N", 0.6882, 0.9834, 0.71], ["Sc", 0.9827, 0.2894, 0.6568], ["Sc", 0.085, 0.9902, 0.7641], ["O", 0.0929, 0.3712, 0.7184], ["O", 0.1625, 0.4287, 0.855], ["O", 0.8579, 0.3488, 0.6861], ["Sc", 0.4678, 0.329, 0.7061], ["O", 0.1792, 0.8403, 0.9642], ["Sc", 0.8413, 0.511, 0.9379], ["N", 0.8516, 0.6182, 0.7891], ["O", 0.0132, 0.6401, 0.677], ["N", 0.845, 0.6908, 0.8569], ["N", 0.3636, 0.8146, 0.7113], ["N", 0.1707, 0.8618, 0.751], ["O", 0.1518, 0.8047, 0.6312], ["O", 0.5332, 0.2375, 0.9111], ["O", 0.6898, 0.3995, 0.8372], ["O", 0.5031, 0.5008, 0.6306], ["Al", 0.9815, 0.6915, 0.753], ["O", 0.2728, 0.1321, 0.7869], ["Al", 0.5656, 0.2135, 0.8337], ["Sc", 0.7959, 0.4697, 0.658], ["O", 0.827, 0.1546, 0.9627], ["Al", 0.7942, 0.7477, 0.7744], ["Al", 0.174, 0.1571, 0.6537], ["O", 0.3025, 0.6716, 0.9648], ["Sc", 0.74, 0.9401, 0.8045], ["N", 0.6441, 0.822, 0.6353], ["Al", 0.4541, 0.2275, 0.7717], ["Al", 0.145, 0.6449, 0.649], ["Sc", 0.988, 0.8088, 0.6564], ["Al", 0.6601, 0.9892, 0.9444], ["O", 0.8926, 0.7927, 0.742], ["N", 0.4784, 0.5182, 0.9633], ["N", 0.5996, 0.2346, 0.7947], ["Sc", 0.2088, 0.0628, 0.8278], ["O", 0.3384, 0.1595, 0.631], ["O", 0.6468, 0.309, 0.6301], ["Sc", 0.5141, 0.8547, 0.6614], ["N", 0.2652, 0.1611, 0.6897], ["Sc", 0.6838, 0.1766, 0.7107], ["Sc", 0.4095, 0.0802, 0.8863], ["Sc", 0.0149, 0.3627, 0.7574], ["Al", 0.4927, 0.152, 0.6454], ["Al", 0.5209, 0.1738, 0.9486], ["O", 0.1209, 0.1602, 0.8503], ["O", 0.8441, 0.8132, 0.6823], ["Al", 0.9372, 0.7591, 0.8222], ["O", 0.1164, 0.8593, 0.8389], ["N", 0.6661, 0.352, 0.9615], ["Sc", 0.8261, 0.8048, 0.9395], ["N", 0.0432, 0.5679, 0.7396], ["O", 0.0225, 0.153, 0.6809], ["O", 0.8816, 0.1625, 0.8609], ["O", 0.8028, 0.2611, 0.7479], ["O", 0.162, 0.3738, 0.7887], ["Al", 0.1507, 0.6769, 0.9438], ["Sc", 0.0078, 0.1695, 0.9461], ["Al", 0.0193, 0.4993, 0.7018], ["O", 0.3972, 0.1882, 0.8489], ["O", 0.0494, 0.2372, 0.906], ["O", 0.344, 0.6499, 0.7546], ["Al", 0.1937, 0.002, 0.9447]]}, "definitions": "The barrier for holes is the channel's valence edge less the insulator's, and that for electrons is the insulator's conduction edge less the channel's. By our own rule, the glass's valence edge passes over one filled level for every 20 anions, which in oxides usually puts it 0.2 to 0.7 eV under the highest, and with nitrogen can put it further. Its conduction edge passes over up to as many empty levels that are spread over fewer than ten atoms.", "run_times": ["r²SCAN and HSE06 on the channel's crystal (8 atoms): 8 s on 16 vCPUs (Intel Xeon).", "melt, quench and vibrations of the glass with PET-MAD, 6 runs (115 atoms): 2,372 to 2,706 s each on 4 vCPUs (AMD EPYC).", "r²SCAN relaxation of the glass in the DFT code, 6 runs (115 atoms): 135 to 546 s each on 16 vCPUs (AMD EPYC, Intel Xeon).", "levels of the glass in the DFT code, once with HSE06 and twice with dielectric-dependent PBE0, 6 runs (115 atoms): 209 to 285 s each on 16 vCPUs (AMD EPYC).", "melt and quench of the insulator on the channel with PET-MAD, 10 runs (289 atoms): 1,029 to 3,092 s each on 16 vCPUs (AMD EPYC, Intel Xeon).", "r²SCAN relaxation of the stack in the DFT code, 10 runs (385 atoms): 173 to 408 s each on 16 vCPUs (AMD EPYC, Intel Xeon)."]}